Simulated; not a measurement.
{"formula": "SrRhPdSnSb", "space_group": "P4/nmm", "property": "relaxed structure and formation energy", "method": {"name": "r²SCAN", "program": "dft", "known_error": "On compounds other than oxides and halides in our tests, it missed measured formation enthalpies by 0.06 eV per atom and volumes by 1.6% on average. Its competing phases and elements may have used any of our builds. Put on one zero, their energies agreed within 0.13 meV per atom in nine of ten, but about one magnetic run in fifty ended in another state."}, "notes": ["A learned potential took the relaxation's first steps, and DFT finished it. No distortion of lower symmetry was looked for, except any that an order of spins or orbitals brings, so the crystal may be unstable against one.", "The values with spin–orbit coupling rest on a further run, with no atom moved and the spins started along c. All the others leave it out.", "The hull is built from a list of measured and predicted phases of these elements, in the same method. Most of those were relaxed by a learned potential and then loosely by DFT, which in a few left the potential's cell as it was.", "In our tests the cohesive energies of 22 transition metals missed by 0.4 eV per atom on average, and a compound carries its elements' errors in proportion.", "The states at the Fermi level are averaged over about 0.1 eV.", "Our list of phases has no other structure of this formula, so none was compared.", "r²SCAN puts grey tin, the reference for Sn, about 0.1 eV per atom too far below white tin, the metal (against the real difference in Mehl et al., arXiv:2010.07168). So a metal's formation energy can be about 0.1 eV too high for each Sn atom, as our fit to measured intermetallics also finds, with a wide scatter. That changes its energy above the hull only where elemental Sn is a competing phase.", "The magnetic orders were compared without spin–orbit coupling, which is strong on Rh, and can change which is lowest."], "caution": "Some of these results are doubtful; see the notes after them.", "structure": {"origin_choice": 2, "cell": {"a": 4.483, "c": 11.189}, "sites": [["Sr", "2c", 0.25, 0.25, 0.2449], ["Rh", "2a", 0.75, 0.25, 0], ["Pd", "2c", 0.25, 0.25, 0.6386], ["Sn", "2b", 0.75, 0.25, 0.5], ["Sb", "2c", 0.25, 0.25, 0.8767]], "relaxed_in": "r²SCAN", "before_relaxation": {"source": "a calculated one from the Open Quantum Materials Database", "space_group": "P4/nmm", "origin_choice": 2, "cell": {"a": 4.551, "c": 11.091}, "sites": [["Sr", "2c", 0.25, 0.25, 0.243], ["Rh", "2a", 0.75, 0.25, 0], ["Pd", "2c", 0.25, 0.25, 0.6383], ["Sn", "2b", 0.75, 0.25, 0.5], ["Sb", "2c", 0.25, 0.25, 0.8773]]}}, "values": {"formation_energy_eV_per_atom": -0.795, "energy_above_hull_meV_per_atom": 8, "cohesive_energy_eV_per_atom": 4.22, "band_gap_eV": 0.0, "states_at_fermi_level_per_eV_per_atom": 0.44, "unenhanced_sommerfeld_coefficient_mJ_per_K2_per_mol_of_atoms": 1.05, "density_g_per_cm3": 7.94, "volume_Å3_per_atom": 22.49, "magnetic_order": "antiferromagnetic", "kind_of_order_is_decided_in_this_method": false, "net_moment_μB_per_formula_unit": 0.0, "formation_energy_with_spin_orbit_eV_per_atom": -0.79, "band_gap_with_spin_orbit_eV": 0.0, "states_at_fermi_level_with_spin_orbit_per_eV_per_atom": 0.46, "dimensions_of_bonding": 3, "is_polar": false, "nearest_neighbours_Å": {"Rh–Sb": 2.63, "Pd–Sb": 2.66, "Pd–Sn": 2.73, "Sr–Pd": 3.43}, "neighbours": {"Sr": "4 Pd at 3.43 Å, 4 Sb at 3.45 Å, 4 Rh at 3.54 Å and 4 Sn at 3.63 Å [1 more Sb at 4.12 Å]", "Rh": "4 Sb at 2.63 Å, 4 Rh at 3.17 Å and 4 Sr at 3.54 Å", "Pd": "1 Sb at 2.66 Å, 4 Sn at 2.73 Å and 4 Sr at 3.43 Å", "Sn": "4 Pd at 2.73 Å, 4 Sn at 3.17 Å and 4 Sr at 3.63 Å [distorted cuboctahedron]", "Sb": "4 Rh at 2.63 Å, 1 Pd at 2.66 Å and 4 Sr at 3.45 Å [1 more Sr at 4.12 Å]"}, "lowest_mixture_of_other_formulas": [{"formula": "SrPdSb", "space_group": "P-6m2", "share_of_atoms": 0.6, "formation_energy_eV_per_atom": -1.013, "structure_is_by_analogy": true}, {"formula": "RhSn", "space_group": "Pnma", "share_of_atoms": 0.4, "formation_energy_eV_per_atom": -0.488, "structure_is_by_analogy": true}], "energy_above_that_mixture_meV_per_atom": 8}, "notes_on_the_results": {"notes": ["The formation energy is relative to fcc Sr (ferromagnetic in r²SCAN, unlike the real metal; the moments lower that metal by about 8 meV per Sr atom), fcc Rh, fcc Pd (ferromagnetic in r²SCAN, unlike the real metal; the moments lower that metal by about 10 meV per Pd atom), grey Sn and rhombohedral Sb.", "The RhSn in the mixture lies 27 meV per atom below a measured form, which is in space group P2_13 (COD 1538742).", "The magnetic order is undecided, since the lowest states are too close to rank with confidence. DFT often gives a metal weak moments that the real one lacks, so this one's may not be real."]}, "run_times": {"relaxation_and_ground_state": ["The learned potential PET-MAD, first guess at the structure, which DFT may not use (10 atoms): 19 s on 4 vCPUs (AMD EPYC).", "r²SCAN single point, 7 runs: from 12 s (10 atoms, 144 k-points, light settings) to 43 s (10 atoms, 144 k-points, spin-polarised, light settings) on 4 vCPUs (AMD EPYC), summing to 3.1 min.", "r²SCAN single point, 8 runs (spin-polarised): from 11 s (10 atoms, 384 k-points) to 71 s (40 atoms, 54 k-points, light settings) on 16 vCPUs (AMD EPYC), summing to 4.1 min.", "r²SCAN relaxation, 4 runs (spin-polarised): from 14 s (10 atoms, 196 k-points, 4 steps) to 86 s (20 atoms, 256 k-points, 5 steps) on 16 vCPUs (AMD EPYC), summing to 2.5 min.", "r²SCAN single point with band energies (20 atoms, 256 k-points, bands at 75 k-points, spin-polarised): 86 s on 16 vCPUs (AMD EPYC).", "r²SCAN single point with density of states (20 atoms, 50 k-points, 400-point k-mesh for the density of states, spin-polarised): 34 s on 16 vCPUs (AMD EPYC).", "r²SCAN+SOC single point with density of states (20 atoms, 50 k-points, 400-point k-mesh for the density of states): 1.7 min on 16 vCPUs (AMD EPYC).", "Together these used 3.0 vCPU-hours."]}}